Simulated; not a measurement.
{"formula": "Os2MnAl", "space_group": "Fm-3m", "property": "Bader charges", "method": {"name": "r²SCAN, with Bader's analysis of the density", "program": "our DFT code", "known_error": "In our tests on over 100 crystals, our DFT code's and VASP's mean charges of an element differed by 0.01 e in the median, and by about 0.3 e at most, in perchlorates, where our DFT code's match a calculation with all the electrons."}, "notes": ["A Bader charge is not an oxidation state: in a salt it's usually smaller, and in an alloy it also counts how the atoms share the space.", "Our own script averages the atoms' charges, and gives any maximum of the density on a bond between two like atoms of a non-metal or metalloid to those atoms.", "Electrons between the atoms, as in an electride, count as an atom's unless the density has a maximum there.", "The values leave out spin–orbit coupling.", "The remaining notes are on the crystal's structure and ground state.", "r²SCAN can give a metal moments that are too large, or that the real one lacks, and can choose the wrong order."], "caution": "The crystal's structure or ground state is in some doubt; see the notes after the results.", "structure": {"cell": {"a": 5.964}, "sites": [["Os", "8c", 0.25, 0.25, 0.25], ["Mn", "4a", 0, 0, 0], ["Al", "4b", 0.5, 0.5, 0.5]], "relaxed_in": "r²SCAN", "starting_structure": "a calculated one from the Open Quantum Materials Database"}, "values": {"mean_charges_e": {"Os": -1.52, "Mn": 0.82, "Al": 2.21}, "mean_basin_volumes_Å3": {"Os": 19.9, "Mn": 9.0, "Al": 4.2}}, "ground_state": {"method": "r²SCAN", "program": "our DFT code", "energy_above_hull_meV_per_atom": 0, "magnetic_order": "antiferromagnetic"}, "notes_on_the_results": {"notes": ["The remaining notes are on the crystal's structure and ground state.", "In its magnetic order, a distortion strains the crystal by up to 0.2%, which is averaged out in the structure that is given."]}, "run_times": {"this_property": ["Our DFT code, r²SCAN single point with Bader charges (8 atoms, 864 k-points, spin-polarised): 54 s on 4 vCPUs (Intel Xeon)."]}}